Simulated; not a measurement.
{"formula": "Sr3MgSiN4", "space_group": "Pnna", "property": "refractive index and optical absorption", "method": {"name": "r²SCAN by independent particles, moved to HSE06's gap, without excitons, local fields, phonons or spin–orbit coupling", "program": "dft", "known_error": "In our tests on 54 crystals with direct gaps over 1.2 eV, it missed the refractive index measured below the gap by 3% on average, while Abbe numbers were about a quarter too high, and absorption near the edge was often only half the measured."}, "notes": ["The onsets share the error of HSE06's gap. In our tests on 150 semiconductors to which it gave 1 to 4 eV, HSE06 missed the measured gap by 0.3 eV on average, and was up to about 1 eV too narrow in ionic ones.", "The remaining notes are on the crystal's structure and ground state.", "The gap in r²SCAN is typically 20 to 30% too narrow, by our tests."], "values": {"refractive_index_at_long_wavelengths": 2.21, "electronic_permittivity": 4.87, "refractive_index_at_589_nm": 2.31, "refractive_index_at_589_nm_by_polarisation": {"along a": 2.31, "along b": 2.33, "along c": 2.3}, "birefringence_at_long_wavelengths": 0.024, "birefringence_at_589_nm": 0.038, "abbe_number": null, "onset_of_direct_absorption_at_1_per_μm_eV": 3.24, "onset_above_band_gap_eV": 0.69, "onset_of_direct_absorption_at_10_per_μm_eV": 3.69, "direct_absorption_at_589_nm_per_μm": 0, "efficiency_of_an_ideal_solar_cell_0.5_μm_thick_by_direct_absorption_percent": 3.1}, "structure": {"cell": {"a": 5.839, "b": 10.188, "c": 9.593}, "sites": [["Sr", "4c", 0.25, 0, 0.0898], ["Sr", "8e", 0.1113, 0.1526, 0.4082], ["Mg", "4d", 0.6587, 0.25, 0.25], ["Si", "4c", 0.25, 0, 0.7664], ["N", "8e", 0.0289, 0.0793, 0.6649], ["N", "8e", 0.1221, 0.6284, 0.6353]], "relaxed_in": "r²SCAN", "starting_structure": "a guess, made by putting other elements into another crystal's structure, and relaxing or resizing it with learned potentials"}, "ground_state": {"method": "r²SCAN", "program": "dft", "energy_above_hull_meV_per_atom": 0, "magnetic_order": "none"}, "notes_on_the_results": {"notes": ["Every transition is moved up by 0.59 eV, which makes the least direct gap 2.57 eV, as in HSE06. The band gap in HSE06 is 2.54 eV, and without phonons nothing is absorbed between the two.", "The transition across r²SCAN's least direct gap, at Γ, is weak: its Kane energy 2|p|²/m is 0.02 eV, as a mean over polarisations (0.00 along a, 0.06 along b and 0.00 along c). The first transition at that point whose mean Kane energy is 1 eV or more lies 0.84 eV higher.", "Direct absorption that is under 1 per μm, but can still matter in a thick piece, begins at the least direct gap of 2.57 eV.", "Some polarisation reaches 1 per μm at 3.03 eV, and at 3.37 eV all of them do, a spread of 0.33 eV. By axis, it is first reached at 3.30 eV along a, 3.03 eV along b and 3.37 eV along c.", "Up to 10 eV, the mean ε₂, smoothed, has a peak of 6.1 at 5.3 eV.", "The mean index rises by 0.0931 from 656 to 486 nm, for an Abbe number of 14.1, which doesn't count, since the crystal absorbs at or near those wavelengths.", "Sunlight (AM1.5G) offers 5.7 mA/cm² above the band gap of 2.54 eV, of which a film 500 nm thick on a mirror, with no reflection at its front, absorbs 1.5. With only the radiative loss of a perfect absorber with that gap, a film's efficiency would be 3.1%."]}, "run_times": {"this_property": ["HSE06 single point (36 atoms, 16 k-points): 28 s on 32 vCPUs (AMD EPYC).", "r²SCAN single point with independent-particle optics, 2 runs (36 atoms, 45 k-points): 21 s (1 k-point for the optics, 113 empty bands) and 4.2 min (177 empty bands) on 16 vCPUs (AMD EPYC).", "Together these used 88 vCPU-minutes."]}}